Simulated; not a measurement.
{"formula": "NaCr(CO3)2", "space_group": "R-3", "property": "magnetic ground state among collinear orders", "method": {"name": "r²SCAN+U (U = 1 eV on Cr)", "program": "dft", "known_error": "On oxides and halides with a U in our tests, it told rightly whether a magnet has a net moment or is an antiferromagnet in 158 of 184, missed measured ordered moments by 0.3 μB on average, and gave an order to 10 of 11 that really have none. Its competing phases and elements may have used any of our builds. Put on one zero, their energies agreed within 0.13 meV per atom in nine of ten, but about one magnetic run in fifty ended in another state."}, "notes": ["The moments are spins alone, and a site's is that within a sphere whose radius is about 0.4 of its atom's shortest bond.", "In our tests on oxides, the gap in r²SCAN with a U missed measured ones by 0.5 eV on average, and was about as often too wide as too narrow."], "caution": "Some of these results are doubtful; see the notes after them.", "values": {"magnetic_order": "ferromagnetic", "kind_of_order_is_decided_in_this_method": false, "net_moment_μB_per_formula_unit": 3.0, "magnetisation_T": 0.34, "site_moments_μB": {"Cr": 2.47}, "list_of_orders": [{"order": "parallel spins", "energy_meV_per_magnetic_atom": 0}, {"order": "spins opposed in none of the Cr–Cr pairs at 4.71 Å and all at 5.95 Å", "energy_meV_per_magnetic_atom": 0.0}, {"order": "spins opposed in 1/3 of the Cr–Cr pairs at 4.71 Å and 5/6 at 5.95 Å", "energy_meV_per_magnetic_atom": 2.5}, {"order": "spins opposed in 2/3 of the Cr–Cr pairs at 4.71 Å and 1/3 at 5.95 Å", "energy_meV_per_magnetic_atom": 5.1}]}, "structure": {"cell": {"a": 4.706, "c": 15.88}, "sites": [["Na", "3a", 0, 0, 0], ["Cr", "3b", 0, 0, 0.5], ["C", "6c", 0, 0, 0.2373], ["O", "18f", 0.034, 0.2881, 0.2389]], "relaxed_in": "r²SCAN+U (U = 1 eV on Cr)", "starting_structure": "a calculated one, made by putting other elements into a structure from the Materials Project or the Crystallography Open Database and relaxing it with the learned potential PET-OMat"}, "ground_state": {"method": "r²SCAN+U", "program": "dft", "energy_above_hull_meV_per_atom": 0}, "notes_on_the_results": {"notes": ["By their coarse meshes of k-points, the list's energies can be several meV off.", "The magnetic order is undecided, since the lowest states are too close to rank with confidence. One of them has opposed spins and no net moment, and the values are for another.", "This is the lowest state found from six collinear starts. The list's distances and energies, per Cr, are from rougher runs with fewer k-points, on the structure relaxed from parallel spins. With the full k-points, and relaxed only where that promised a gain, the best other state lies within 0.1 meV per Cr of it. The gap depends on the order: in r²SCAN+U and on the same k-points, another state, with opposed spins and no net moment, has a gap that is 0.07 eV wider. The list leaves out further states, from +5.1 up."]}}